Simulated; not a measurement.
{"formula": "Sc8SnSb5", "space_group": "I-4", "property": "relaxed structure and formation energy", "method": {"name": "r²SCAN", "program": "dft", "known_error": "On compounds other than oxides and halides in our tests, it missed measured formation enthalpies by 0.06 eV per atom and volumes by 1.6% on average. Its competing phases and elements may have used any of our builds. Put on one zero, their energies agreed within 0.13 meV per atom in nine of ten, but about one magnetic run in fifty ended in another state."}, "notes": ["A learned potential took the relaxation's first steps, and DFT finished it. No distortion of lower symmetry was looked for, except any that an order of spins or orbitals brings, so the crystal may be unstable against one.", "The values with spin–orbit coupling rest on a further run, with no atom moved and the spins started along c. All the others leave it out.", "The hull is built from a list of measured and predicted phases of these elements, in the same method. Most of those were relaxed by a learned potential and then loosely by DFT, which in a few left the potential's cell as it was.", "In our tests the cohesive energies of 22 transition metals missed by 0.4 eV per atom on average, and a compound carries its elements' errors in proportion.", "The states at the Fermi level are averaged over about 0.1 eV.", "A label such as Sc1 counts that element's sites, in the structure's order.", "Our list of phases has no other structure of this formula, so none was compared.", "r²SCAN puts grey tin, the reference for Sn, about 0.1 eV per atom too far below white tin, the metal (against the real difference in Mehl et al., arXiv:2010.07168). So a metal's formation energy can be about 0.1 eV too high for each Sn atom, as our fit to measured intermetallics also finds, with a wide scatter. That changes its energy above the hull only where elemental Sn is a competing phase.", "r²SCAN can give a metal moments that are too large, or that the real one lacks, and can choose the wrong order."], "values": {"formation_energy_eV_per_atom": -0.973, "energy_above_hull_meV_per_atom": 22, "cohesive_energy_eV_per_atom": 4.42, "band_gap_eV": 0.0, "states_at_fermi_level_per_eV_per_atom": 0.46, "unenhanced_sommerfeld_coefficient_mJ_per_K2_per_mol_of_atoms": 1.09, "density_g_per_cm3": 5.45, "volume_Å3_per_atom": 23.66, "magnetic_order": "ferromagnetic", "kind_of_order_is_decided_in_this_method": true, "net_moment_μB_per_formula_unit": 4.98, "formation_energy_with_spin_orbit_eV_per_atom": -0.973, "band_gap_with_spin_orbit_eV": 0.0, "states_at_fermi_level_with_spin_orbit_per_eV_per_atom": 0.46, "dimensions_of_bonding": 3, "is_polar": false, "nearest_neighbours_Å": {"Sc–Sn": 2.94, "Sc–Sb": 2.95}, "neighbours": {"Sc1": "5 Sb at 2.95 to 3.09 Å, 1 Sn at 3.08 Å and 3 Sc at 3.30 Å", "Sc2": "1 Sn at 2.94 Å, 5 Sb (2 at 2.96, 2 at 3.08 and 1 at 3.09 Å) and 3 Sc (2 at 3.30 and 1 at 3.33 Å)", "Sn": "8 Sc (4 at 2.94 and 4 at 3.08 Å)", "Sb1": "8 Sc (4 at 2.95 and 4 at 3.09 Å)", "Sb2": "8 Sc (4 at 2.96, 3 at 3.08 and 1 at 3.09 Å)"}, "lowest_mixture_of_other_formulas": [{"formula": "ScSb", "space_group": "Fm-3m", "share_of_atoms": 0.429, "formation_energy_eV_per_atom": -1.121, "structure_is_from": "the Materials Project"}, {"formula": "Sc5Sb3", "space_group": "Pnma", "share_of_atoms": 0.381, "formation_energy_eV_per_atom": -0.973, "structure_is_from": "the Materials Project"}, {"formula": "Sc5Sn3", "space_group": "P6_3/mcm", "share_of_atoms": 0.191, "formation_energy_eV_per_atom": -0.753, "structure_is_from": "the Materials Project"}], "energy_above_that_mixture_meV_per_atom": 22}, "structure": {"cell": {"a": 8.711, "c": 8.731}, "sites": [["Sc", "8g", 0.0762, 0.1731, 0.298], ["Sc", "8g", 0.0774, 0.3252, 0.9515], ["Sn", "2a", 0, 0, 0], ["Sb", "2c", 0, 0.5, 0.25], ["Sb", "8g", 0.1242, 0.2505, 0.6245]], "relaxed_in": "r²SCAN", "before_relaxation": {"source": "a calculated one from the Alexandria database", "space_group": "I-4", "cell": {"a": 8.71, "c": 8.691}, "sites": [["Sc", "8g", 0.0744, 0.174, 0.3004], ["Sc", "8g", 0.0756, 0.3258, 0.95], ["Sn", "2a", 0, 0, 0], ["Sb", "2c", 0, 0.5, 0.25], ["Sb", "8g", 0.1256, 0.2504, 0.625]]}}, "notes_on_the_results": {"notes": ["The formation energy is relative to hcp Sc (ferromagnetic in r²SCAN, unlike the real metal; the moments lower that metal by about 40 meV per Sc atom), grey Sn and rhombohedral Sb.", "The relaxed crystal is itself among the listed phases, one from Alexandria."]}, "run_times": {"relaxation_and_ground_state": ["The learned potential PET-MAD, first guess at the structure, which DFT may not use (14 atoms): 11 s on 4 vCPUs (AMD EPYC).", "r²SCAN single point, 3 runs (14 atoms): from 26 s (96 k-points, light settings) to 75 s (96 k-points, spin-polarised, light settings) on 4 vCPUs (Intel Xeon), summing to 2.4 min.", "r²SCAN single point, 8 runs (spin-polarised): from 26 s (28 atoms, 48 k-points, light settings) to 71 s (28 atoms, 128 k-points) on 16 vCPUs, summing to 5.2 min.", "r²SCAN relaxation, 2 runs (spin-polarised, 4 steps): 20 s (14 atoms, 108 k-points) and 77 s (28 atoms, 60 k-points) on 16 vCPUs (AMD EPYC).", "r²SCAN single point, 3 runs (14 atoms, 96 k-points, spin-polarised, light settings): 2.9 to 3.8 min each on 16 vCPUs, summing to 10 min.", "r²SCAN single point (14 atoms, 96 k-points, spin-polarised, light settings): 5.8 min on 4 vCPUs (Intel Xeon).", "r²SCAN single point with band energies, 3 runs (14 atoms, 256 k-points, spin-polarised): from 28 s (bands at 15 k-points) to 99 s (bands at 128 k-points) on 16 vCPUs, summing to 3.0 min.", "r²SCAN single point with density of states (14 atoms, 4×4×4 k-mesh, 8×8×8 k-mesh for the density of states, spin-polarised): 28 s on 16 vCPUs (AMD EPYC).", "r²SCAN+SOC single point with density of states (14 atoms, 4×4×4 k-mesh, 8×8×8 k-mesh for the density of states): 65 s on 16 vCPUs (AMD EPYC).", "Together these used 6.4 vCPU-hours."]}}